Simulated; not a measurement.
{"subject": "Diffusion of one Cu adatom on Au(111) under 3% of biaxial tension", "series": ["Adatoms on Au(111) under 3% of biaxial tension, in which the adatom changes", "Cu adatoms on Au(111), under strain, in which the biaxial strain changes"], "substrate": "The cell has Au₆₄ and one adatom, in 11.95 × 11.95 Å at 60°, and is 22.6 Å high. It was cut from the fcc crystal (a = 4.101 Å in r²SCAN+rVV10), with close-packed rows along x, and its lowest 32 atoms are held. The clean slab was relaxed in each semilocal method, also from one random shake, which found nothing lower by over 0.02 eV. No other reconstruction was tried, whatever the real face does.", "method": {"r²SCAN+rVV10": "Plane-wave PAW in the DFT code, with a cutoff of 450 eV (the middle of a smooth one), 3 × 3 k-points centred on Γ, Gaussian smearing of 0.15 eV extrapolated to zero, and a dipole correction. Sites and saddles were run without spin, unless a test of each found a lower magnetic state. Each site and saddle is converged to 0.03 eV/Å on DFT's own forces, and each saddle's DFT curvature along its path is negative or nearly zero, unless a doubt says otherwise. Forces had an SCF tolerance of 1e-6 eV an atom, which is looser than the default. Each energy had the default, and the program's search for lower electronic states.", "PBEsol": "Converged in the same way at its own lattice constant (-0.4%), with a cutoff of 420 eV. Its points began at r²SCAN+rVV10's, and it had no search of its own for other sites or paths.", "RPBE": "Converged in the same way at its own lattice constant (+2.4%), with a cutoff of 420 eV. It had a search of its own, from r²SCAN+rVV10's paths.", "search": "The learned potential PET-MAD-S v1.6.0, corrected to this case's 22 r²SCAN+rVV10 points, proposed the structures. From 6 unlike places it found 2 sites and traced 2 paths between sites, and 4 exchanges with one surface atom, of which DFT followed the lowest if it came within about 0.6 eV of the hops. Every energy here is DFT's, but which sites a saddle joins, and the stability of each point in other directions, rest on that corrected potential.", "left_out": "The energies have no zero-point or thermal part, and no spin–orbit coupling. The cell is neutral, and the surface has no defects but those named."}, "known_errors": ["No measurement on a strained, capped, alloyed or partly covered metal was compared. Against 87 measured barriers on flat faces, mostly of metals, r²SCAN+rVV10's median error is 26% (0.08 eV), more often too high than too low, which misses our mark of 20%. Between cases that share an adatom or a substrate and differ by over 0.1 eV, it has the right order in 169 of 186 pairs, with a mean error of 47% of the mean difference. The measurements have errors too, and those of different laboratories sometimes differ severalfold. On the 67 that all three have, the median errors are 25% in r²SCAN+rVV10, 26% in PBEsol and 19% in RPBE.", "Against 26 measured adsorption energies of metal atoms, nearly all on metals, r²SCAN+rVV10's median error is 26% (0.53 eV; always guessing the measured median gives 15%), and it binds too strongly in 21. That misses our mark of 10%.", "A harder search from other starts, begun on another potential, was made for 24 random cases of this sort. It changed none of 31 barriers by over 0.03 eV, and 2 more had a value in only one of the searches. Rearranged structures are only met by chance, and it met one over 0.1 eV below the usual search's lowest in 1 of those cases. In one its lowest site was 1.6 eV (20%) higher.", "In 15 random cases on flat metals, two more layers with a finer k-mesh and more vacuum changed barriers by a mean of 0.01 eV (2% of their mean size) and at most 0.03 eV, and adsorption energies by a mean of 0.04 eV (1% or less of their mean size) and at most 0.14 eV. In 1 case the larger cell gave no barrier. In one more the two cells' lowest sites were unlike structures, 2.8 eV apart.", "In 11 random cases on flat metals, a wider cell changed barriers by a mean of 0.01 eV (3% of their mean size) and at most 0.07 eV, and adsorption energies by a mean of 0.04 eV (1% of their mean size) and at most 0.11 eV. In one more the two cells' lowest sites were unlike structures, 1.1 eV apart."], "meanings": "An adsorption energy is from the clean slab and the free atom, and is negative where the atom binds. A barrier for hopping is the highest saddle on the lowest route that was found from the adatom's lowest site to a copy of it, less that site's energy. A structure counts as rearranged, and not as a site, if an atom of the slab has left its place, or if the adatom lies over 2 Å below where it would touch the slab from above (by covalent radii). In an exchange the adatom takes a surface atom's place, and that atom becomes the adatom. Its barrier also counts from the lowest site.", "doubts": ["Some of these results are doubtful; see the notes after them."], "energies_eV": {"barrier for hopping, in the easiest direction": {"r²SCAN+rVV10": 0.108, "PBEsol": 0.122, "RPBE": 0.078}, "barrier for exchange with a surface atom": {"r²SCAN+rVV10": 0.46, "PBEsol": 0.589, "RPBE": 0.256}, "adsorption energy": {"r²SCAN+rVV10": -3.203, "PBEsol": -3.129, "RPBE": -2.302}}, "agreement_between_methods": ["The barrier for hopping spans 0.044 eV among these 3 methods, or 43% of their mean size.", "The adsorption energy spans 0.901 eV among these 3 methods, or 31% of their mean size.", "Of the easiest hop and exchange, the easiest hop is lower in r²SCAN+rVV10, PBEsol and RPBE.", "They agree on the sign of each energy that more than one of them gives."], "rates_per_second": {"about": "At 25, 100, 250 and 400 °C, for crossing one copy of that saddle from the site that its barrier counts from, by transition-state theory with no tunnelling or recrossing. Every method takes r²SCAN+rVV10's prefactors, which treat the adatom alone, on a held slab, as a quantum harmonic oscillator. The prefactors haven't been checked against measurements, and an error of 0.1 eV in a barrier changes a rate 49-fold at 25 °C and 5.6-fold at 400 °C.", "hopping, in the easiest direction": {"prefactor": "3.1e12, 3.1e12, 3.1e12, 3.1e12 (from vibrations of 4.0, 4.1 and 5.0 THz at the site, and 5.0 and 5.3 THz across the saddle)", "note": "The barrier is under 3 kT from 100 °C in RPBE, and from 250 °C in r²SCAN+rVV10 and PBEsol. The motion is then no longer by separate hops, and the rate is only a scale.", "r²SCAN+rVV10": "4.6e10, 1.1e11, 2.8e11, 4.8e11", "PBEsol": "2.7e10, 6.9e10, 2.1e11, 3.7e11", "RPBE": "1.5e11, 2.7e11, 5.4e11, 8.0e11", "fastest_over_slowest": "5.5, 3.9, 2.7, 2.1"}, "exchange with a surface atom": {"prefactor": "3.1e12, 3.1e12, 3.1e12, 3.1e12 (assumed to be that for hopping in the easiest direction, so these rates may be tenfold off or more)", "r²SCAN+rVV10": "5.2e4, 1.9e6, 1.1e8, 1.1e9", "PBEsol": "3.4e2, 3.4e4, 6.5e6, 1.2e8", "RPBE": "1.4e8, 1.1e9, 1.0e10, 3.7e10", "fastest_over_slowest": "4.3e5, 3.1e4, 1.6e3, 3.1e2"}}, "routes_in_r²SCAN+rVV10": {"barrier for hopping, in the easiest direction": "Routes of this height span the whole plane. On the corrected potential one of them has 2 moves, of 1.7 and 1.7 Å, and advances by (-1.5, -2.6) Å.", "barrier for exchange with a surface atom": "On the corrected potential the Au atom that is pushed out ends 3.0 Å from where the adatom was."}, "sites_and_saddles_in_r²SCAN+rVV10": {"lowest site": {"place": "an fcc hollow (above no atom of the second layer)", "nearest_neighbours_A": "3 Au at 2.48", "height_over_the_clean_slab's_outermost_atom_A": 1.59, "most_displaced_atom_of_the_slab": "Au, by 0.22 Å", "adatom's_Bader_charge_e": 0.29, "adatom's_Hirshfeld_moment_muB": 0.0, "change_in_the_work_function_eV": -0.22, "atoms_around_the_adatom_A": "Cu 0.00 0.00 0.00; Au 1.68 -0.97 -1.54; Au 0.00 1.94 -1.54; Au -1.68 -0.97 -1.54; Au 2.97 1.72 -1.58; Au -2.98 1.72 -1.58; Au 0.00 -3.44 -1.58; Au -1.47 0.84 -3.83; Au 1.46 0.84 -3.83; Au 0.00 -1.69 -3.83"}, "saddle of the hop": {"energy_over_the_lowest_site_eV": 0.108, "place": "a bridge", "nearest_neighbours_A": "2 Au at 2.43, 1 Au at 2.69, 1 Au at 2.92", "height_over_the_clean_slab's_outermost_atom_A": 1.58, "most_displaced_atom_of_the_slab": "Au, by 0.35 Å", "adatom's_Bader_charge_e": 0.3, "adatom's_Hirshfeld_moment_muB": 0.0, "change_in_the_work_function_eV": -0.2, "adatom's_rough_share_of_the_motion_along_the_path": 0.8, "atoms_around_the_adatom_A": "Cu 0.00 0.00 0.00; Au 1.84 0.20 -1.58; Au -1.84 0.20 -1.58; Au 0.00 -2.25 -1.47; Au 0.00 2.53 -1.46; Au 0.00 -0.64 -3.82"}, "saddle of the exchange": {"energy_over_the_lowest_site_eV": 0.46, "nearest_neighbours_A": "1 Au at 2.37, 2 Au at 2.43, 1 Au at 2.79", "height_over_the_clean_slab's_outermost_atom_A": 0.73, "most_displaced_atom_of_the_slab": "Au, by 1.38 Å, with its neighbours 1 Cu at 2.37, 1 Au at 2.59, 1 Au at 2.62, 1 Au at 2.84, 1 Au at 2.87 Å", "adatom's_Bader_charge_e": 0.36, "adatom's_Hirshfeld_moment_muB": 0.0, "change_in_the_work_function_eV": 0.07, "adatom's_rough_share_of_the_motion_along_the_path": 0.73, "atoms_around_the_adatom_A": "Cu 0.00 0.00 0.00; Au -1.94 -1.36 -0.07; Au 0.32 2.28 -0.75; Au 2.20 -0.70 -0.76; Au -2.34 1.40 -0.57; Au 0.40 -2.92 -0.62; Au -0.99 1.04 -2.98; Au 0.43 -1.41 -2.97; Au 1.92 1.12 -2.99; Au 3.40 1.93 -0.78; Au -2.48 -1.52 -2.92"}, "end of the exchange": {"nearest_neighbours_A": "1 Au at 2.44, 2 Au at 2.58, 2 Au at 2.65, 1 Au at 2.90, 2 Au at 2.91", "height_over_the_clean_slab's_outermost_atom_A": -0.22, "most_displaced_atom_of_the_slab": "Au, by 1.94 Å, with its neighbours 1 Cu at 2.44, 2 Au at 2.68 Å", "place": "in the place of the atom that it pushed out", "adatom's_Bader_charge_e": 0.39, "adatom's_Hirshfeld_moment_muB": 0.0, "change_in_the_work_function_eV": 0.0, "atoms_around_the_adatom_A": "Cu 0.00 0.00 0.00; Au -1.50 -0.86 1.72; Au -0.43 1.47 -2.07; Au 1.06 -1.11 -2.07; Au 1.10 2.39 0.21; Au 2.63 -0.24 0.21; Au -1.88 -1.09 -1.93; Au 1.00 -2.72 0.25; Au -1.86 2.23 0.25; Au 2.56 1.48 -2.06; Au -1.99 -3.07 0.27; Au -3.65 -0.19 0.27"}, "other site 1": {"energy_over_the_lowest_site_eV": 0.041, "place": "an hcp hollow (above an atom of the second layer)", "nearest_neighbours_A": "3 Au at 2.48", "height_over_the_clean_slab's_outermost_atom_A": 1.57, "most_displaced_atom_of_the_slab": "Au, by 0.24 Å", "adatom's_Bader_charge_e": 0.29, "adatom's_Hirshfeld_moment_muB": 0.0, "change_in_the_work_function_eV": -0.2, "atoms_around_the_adatom_A": "Cu 0.00 0.00 0.00; Au -1.69 0.98 -1.52; Au 0.00 -1.95 -1.52; Au 1.69 0.98 -1.52; Au 0.00 0.00 -3.76; Au 0.00 3.45 -1.55; Au 2.99 -1.73 -1.55; Au -2.99 -1.73 -1.55"}}, "in_the_other_searches": {"RPBE": {"lowest site": {"place": "an fcc hollow (above no atom of the second layer)", "nearest_neighbours_A": "3 Au at 2.55", "size_of_the_adatom's_moment_muB": 0.0}, "saddle of the easiest hop": {"place": "0.3 Å from a bridge", "nearest_neighbours_A": "2 Au at 2.51, 1 Au at 2.70", "size_of_the_adatom's_moment_muB": 0.0}}}, "clean_surface": {"work_function_eV": {"r²SCAN+rVV10": 5.1, "PBEsol": 5.15, "RPBE": 4.85}, "top_layer's_d_band_centre_from_the_Fermi_level_eV": {"r²SCAN+rVV10": {"Au": -3.59}}}, "free_atom": {"moment_muB": {"r²SCAN+rVV10": 1.0, "PBEsol": 1.0, "RPBE": 1.0}}, "notes_on_the_results": {"doubts": ["The search met a structure in which the atom has gone beneath the surface, or displaced or reacted with its atoms, and which is 0.13 eV lower in RPBE. So any barriers are those of a metastable adatom, and the barrier to that structure, which wasn't calculated, may be lower."]}, "run_times": ["r²SCAN+rVV10 relaxation of a bulk metal in the DFT code (1 atoms): 8 s on 8 vCPUs (AMD EPYC).", "r²SCAN+rVV10 relaxation of a clean slab (64 atoms): 360 s on 16 vCPUs (AMD EPYC).", "search for sites and paths on the learned potential PET-MAD-S v1.6.0 (65 atoms): 111 s on 8 vCPUs (Intel Xeon).", "r²SCAN+rVV10 single points that steer the search in the DFT code, 5 runs (65 atoms): 9 to 16 s each on one H100.", "search for sites and paths on the learned potential PET-MAD-S v1.6.0, corrected to the DFT points so far, 12 runs (65 atoms): 131 to 305 s each on 8 vCPUs (AMD EPYC, Intel Xeon).", "r²SCAN+rVV10 points that settle a minimum, and its search for lower states, in the DFT code, 4 runs (65 atoms): 31 to 45 s each on one H100.", "r²SCAN+rVV10 points that settle a saddle, and its search for lower states, in the DFT code, 3 runs (65 atoms): 40 to 46 s each on one H100.", "r²SCAN+rVV10 single point of a clean slab, with the search for lower states, in the DFT code (64 atoms): 600 s on 16 vCPUs (Intel Xeon 6975P-C).", "r²SCAN+rVV10 states of a free atom in the DFT code (1 atoms): 31 s on 8 vCPUs (AMD EPYC).", "r²SCAN+rVV10 single points for the adatom's vibrations in the DFT code, 2 runs (65 atoms): 24 to 28 s each on one H100.", "PBEsol relaxation of a bulk metal in the DFT code (1 atoms): 7 s on 8 vCPUs (AMD EPYC).", "PBEsol relaxation of a clean slab, 2 runs (64 atoms): 19 to 255 s each on 16 vCPUs (AMD EPYC).", "PBEsol single point of a clean slab, with the search for lower states, in the DFT code (64 atoms): 622 s on 16 vCPUs (Intel Xeon).", "PBEsol states of a free atom in the DFT code (1 atoms): 11 s on 8 vCPUs (AMD EPYC).", "PBEsol points that settle a minimum, and its search for lower states, in the DFT code, 2 runs (65 atoms): 28 to 73 s each on one H100.", "PBEsol points that settle a saddle, and its search for lower states, in the DFT code, 2 runs (65 atoms): 37 to 40 s each on one H100.", "RPBE relaxation of a bulk metal in the DFT code (1 atoms): 7 s on 8 vCPUs (AMD EPYC).", "RPBE relaxation of a clean slab, 2 runs (64 atoms): 25 to 444 s each on 16 vCPUs (AMD EPYC, Intel Xeon).", "RPBE single point of a clean slab, with the search for lower states, in the DFT code (64 atoms): 649 s on 16 vCPUs (Intel Xeon).", "RPBE states of a free atom in the DFT code (1 atoms): 11 s on 8 vCPUs (AMD EPYC).", "RPBE points that settle a minimum, and its search for lower states, in the DFT code, 4 runs (65 atoms): 26 to 52 s each on one H100.", "RPBE points that settle a saddle, and its search for lower states, in the DFT code, 6 runs (65 atoms): 42 to 93 s each on one H100.", "RPBE single points that steer the search in the DFT code, 6 runs (65 atoms): 11 to 16 s each on one H100."]}